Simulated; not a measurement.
{"title": "On GaF₃(01-12) at its fivefold site, one Ga atom takes 3 NMe₂ in exchange for the surface's halide", "sort": "ligand exchange", "process": "A model of a step in thermal atomic layer etching. Materials and reagents are varied systematically, so this pair needn't be a known or workable etch.", "surface": "GaF₃(01-12) at its fivefold site. The reacting atom is one of the top Ga atoms, chosen for its low coordination. It starts with 5 F as neighbours, of which no F is terminal.", "notation": "Each energy is that of its equation's right side less the left, so it's negative where energy is released. What isn't in square brackets is a gas. NMe₂ is dimethylamide.", "series": [{"series": "On fluorides and fluorinated surfaces, a metal atom takes 3 NMe₂ in exchange for the surface's halide", "what_changes": "the surface", "here": "GaF₃(01-12) at its fivefold site"}, {"series": "On surfaces of GaF₃, a metal atom takes 3 NMe₂ in exchange for the surface's halide", "what_changes": "the face or the site", "here": "GaF₃(01-12) at its fivefold site"}, {"series": "On the fivefold site of the (01-12) face of a trifluoride of corner-sharing octahedra, a metal atom takes 3 NMe₂ in exchange for the surface's halide", "what_changes": "the compound", "here": "GaF₃"}, {"series": "On GaF₃(01-12) at its fivefold site, one Ga atom takes 3 of an anionic ligand in exchange for the surface's halide", "what_changes": "the ligand", "here": "NMe₂"}, {"series": "On GaF₃(01-12) at its fivefold site, one Ga atom takes one NMe₂ after another", "what_changes": "their number", "here": 3}, {"series": "On fluorides and fluorinated surfaces, a metal atom takes as many NMe₂ as its valence", "what_changes": "the surface", "here": "GaF₃(01-12) at its fivefold site"}], "method": {"slab": "The slab was cut from the crystal, at r²SCAN+rVV10's lattice, as a stoichiometric and nonpolar one whose ending the learned potential PET-MAD chose. Both its sides were relaxed in r²SCAN+rVV10 before its lowest atoms were held. For this record DFT relaxed all but the 56 held atoms of the slab's 192 (Ga₄₈F₁₄₄), in a periodic cell of 14.21 by 14.21 Å at 86° (2.01 nm²) that is 30 Å high.", "dft": "Plane-wave PAW DFT in our DFT code, with a cutoff of 570 eV (around which the plane waves fade out), the Γ point alone, Gaussian smearing of 0.02 eV and a dipole correction. Each gas is one molecule in a box, at the same cutoff. Structures were converged on r²SCAN+rVV10's own forces, to 0.03 eV/Å unless a doubt says otherwise, by our optimiser, in which a learned potential only chooses the next point. Each energy is then a single point with a search for lower electronic states, magnetic ones included. The values in HSE06-D3(BJ), rev-vdW-DF2, RPBE and ωB97M-V are such single points on r²SCAN+rVV10's structures, and not those methods' own minima or saddles. RPBE has no dispersion term, so can put a state that dispersion binds, as it does a large adsorbed molecule, far too high.", "search": "Each changed surface was searched with the potential PET-MAD-S 1.6, learned from r²SCAN without spin, with D3(BJ) added, in 432 to 480 relaxations from random starts, short hot dynamics, ligands placed anew and hops of anions. Only forms in which every ligand is whole and bonded to the reacting atom, and no other metal atom has moved by over 1.6 Å, were counted. Those counts include a deeper search, from new starts and with more moves of anions, for the surface with 2 NMe₂ on its Ga atom and 2 F fewer, the surface with 3 NMe₂ on its Ga atom and 3 F fewer and the surface without its Ga atom and 3 F. The vacancy was also searched without the limit on moves. More starts were then made from these states' forms and their relatives' (with other ligands, or more or fewer, on this slab or a like one), and most were first relaxed and ranked with a second learned potential. Such a start led DFT to the given form of [the surface with 2 NMe₂ on its Ga atom and 2 F fewer] and [the surface without its Ga atom and 3 F, with its other metal atoms free to change sites]. This record's counts and times leave out that ranking, and the starts that weren't kept. Molecules' shapes and spins were searched with the learned potential OrbMol-v2. DFT relaxed the lowest one or few of each, and its own lowest is given. A lower form may exist.", "crystal": "The bulk crystal is GaF₃ in the space group R-3c, relaxed in r²SCAN+rVV10, with a 5×5×5 mesh of k-points."}, "known_errors": ["This sort missed our check against the temperatures at which chlorosilanes and TiCl₄ begin to etch fluoride powders, which tests only an order. Over 17 cases, the energy of an atom's whole removal from one flat face in r²SCAN+rVV10 put 28 of 38 like pairs (74%) in the measured order, where the mark was 75% and chance gives 50%. Those cases rest on seven slabs, and no other ligand or sort of surface was tested.", "A search with twice the effort and another seed led DFT to a form of one of the changed surfaces over 0.1 eV lower in 11 of 46 repeated cases (by up to 1.33 eV). Those repeats were made without any deeper search. On halides, slabs with 1.5 to 2.1 times the atoms changed 12 cases' energies by 0.076 eV on average (2.1% of their mean size), and by at most 0.22. VASP, on the same structures and where it found the same total moments, changed 26 cases' energies by 0.035 eV on average (1.3% of their mean size), and by at most 0.18. A finer k-mesh changed 24 cases' energies by 0.007 eV on average (0.2% of their mean size), and by at most 0.08.", "With two or more ligands on the atom, one search alone can miss a far lower form. ", "Molecules and crystals passed our check of the changes between like cases, against measured or tabulated enthalpies, which include the vibrations that these energies lack. r²SCAN+rVV10's mean errors, with their shares of the enthalpies' mean size, were 0.17 eV (5%) for 19 sublimations of halides, 0.10 eV (9%) for 13 gaseous dimers and adducts, 0.31 eV (33%) for 9 gas reactions that each exchange two to four F for Cl (half of it from InF₃ alone) and 0.33 eV (35%) for 4 reactions that form gaseous acetylacetonates. In the first two groups its values mostly lie above the enthalpies. On r²SCAN+rVV10's structures the four shares were 4, 8, 50 and 52% in HSE06-D3(BJ); 11, 10, 39 and 46% in rev-vdW-DF2; 43, 42, 41 and 53% in RPBE; 4, 5, 35 and 24% in ωB97M-V.", "Energies are electronic ones, extrapolated to no smearing, with no zero-point, thermal or entropy terms and no spin–orbit coupling. They hold for this slab and coverage, and the slab's size wasn't varied for this case.", "These are differences between minima. No barrier was calculated, nor any decomposition of the ligands, and each gas is the one written molecule, though some would condense or form larger ones."], "values": [{"quantity": "energy to take up the last ligand from its acid", "definition": "[the surface with 2 NMe₂ on its Ga atom and 2 F fewer] + HNMe₂ → [the surface with 3 NMe₂ on its Ga atom and 3 F fewer] + HF", "eV": {"r²SCAN+rVV10": 0.33, "HSE06-D3(BJ)": 0.3, "rev-vdW-DF2": 0.28, "RPBE": 1.11, "ωB97M-V": 0.23}, "agreement": "The 4 methods with dispersion agree on the sign, and span 0.10 eV, or 30% of r²SCAN+rVV10's value. RPBE, without dispersion, has the same sign as r²SCAN+rVV10."}, {"quantity": "energy for the atom to leave with its ligands", "definition": "[the surface with 3 NMe₂ on its Ga atom and 3 F fewer] → [the surface without its Ga atom and 3 F] + Ga(NMe₂)₃", "eV": {"r²SCAN+rVV10": 5.11, "HSE06-D3(BJ)": 4.58, "rev-vdW-DF2": 4.38, "RPBE": 1.44, "ωB97M-V": 5.09}, "agreement": "The 4 methods with dispersion agree on the sign, and span 0.73 eV, or 14% of r²SCAN+rVV10's value. RPBE, without dispersion, has the same sign as r²SCAN+rVV10."}, {"quantity": "energy for the atom to leave as its plain halide", "definition": "[the starting surface] → [the surface without its Ga atom and 3 F] + GaF₃", "eV": {"r²SCAN+rVV10": 4.76, "HSE06-D3(BJ)": 4.23, "rev-vdW-DF2": 3.73, "RPBE": 2.28, "ωB97M-V": 4.55}, "agreement": "The 4 methods with dispersion agree on the sign, and span 1.03 eV, or 22% of r²SCAN+rVV10's value. RPBE, without dispersion, has the same sign as r²SCAN+rVV10."}, {"quantity": "energy of the whole removal from this site", "definition": "[the starting surface] + 3 HNMe₂ → [the surface without its Ga atom and 3 F] + Ga(NMe₂)₃ + 3 HF", "eV": {"r²SCAN+rVV10": 6.27, "HSE06-D3(BJ)": 5.59, "rev-vdW-DF2": 5.11, "RPBE": 4.17, "ωB97M-V": 5.96}, "agreement": "The 4 methods with dispersion agree on the sign, and span 1.16 eV, or 19% of r²SCAN+rVV10's value. RPBE, without dispersion, has the same sign as r²SCAN+rVV10."}, {"quantity": "energy of the vacancy's healing", "definition": "[the surface without its Ga atom and 3 F] → [the surface without its Ga atom and 3 F, with its other metal atoms free to change sites]", "eV": {"r²SCAN+rVV10": -1.06, "HSE06-D3(BJ)": -1.05, "rev-vdW-DF2": -1.06, "RPBE": -1.36, "ωB97M-V": -1.1}, "agreement": "The 4 methods with dispersion agree on the sign, and span 0.05 eV, or 5% of r²SCAN+rVV10's value. RPBE, without dispersion, has the same sign as r²SCAN+rVV10."}, {"quantity": "energy of the whole removal from the bulk crystal", "definition": "[one Ga atom's share of the bulk crystal] + 3 HNMe₂ → Ga(NMe₂)₃ + 3 HF", "eV": {"r²SCAN+rVV10": 4.43, "HSE06-D3(BJ)": 3.89, "rev-vdW-DF2": 3.59, "RPBE": 3.03, "ωB97M-V": 4.17}, "agreement": "The 4 methods with dispersion agree on the sign, and span 0.84 eV, or 19% of r²SCAN+rVV10's value. RPBE, without dispersion, has the same sign as r²SCAN+rVV10."}, {"quantity": "dimerisation energy of the product", "definition": "2 Ga(NMe₂)₃ → (Ga(NMe₂)₃)₂", "eV": {"r²SCAN+rVV10": -1.72, "HSE06-D3(BJ)": -1.63, "rev-vdW-DF2": -1.49, "RPBE": -0.44, "ωB97M-V": -1.75}, "agreement": "The 4 methods with dispersion agree on the sign, and span 0.26 eV, or 15% of r²SCAN+rVV10's value. RPBE, without dispersion, has the same sign as r²SCAN+rVV10."}, {"quantity": "energy to take up the last ligand from another reagent", "definition": "[the surface with 2 NMe₂ on its Ga atom and 2 F fewer] + Ga(NMe₂)₃ → [the surface with 3 NMe₂ on its Ga atom and 3 F fewer] + GaF(NMe₂)₂", "eV": {"r²SCAN+rVV10": -0.4, "HSE06-D3(BJ)": -0.39, "rev-vdW-DF2": -0.41, "RPBE": 0.2, "ωB97M-V": -0.47}, "agreement": "The 4 methods with dispersion agree on the sign, and span 0.08 eV, or 20% of r²SCAN+rVV10's value. RPBE, without dispersion, has the opposite sign to r²SCAN+rVV10."}, {"quantity": "energy of the whole removal from this site by that reagent", "definition": "[the starting surface] + 2 Ga(NMe₂)₃ → [the surface without its Ga atom and 3 F] + 3 GaF(NMe₂)₂", "eV": {"r²SCAN+rVV10": 4.06, "HSE06-D3(BJ)": 3.54, "rev-vdW-DF2": 3.03, "RPBE": 1.44, "ωB97M-V": 3.87}, "agreement": "The 4 methods with dispersion agree on the sign, and span 1.03 eV, or 25% of r²SCAN+rVV10's value. RPBE, without dispersion, has the same sign as r²SCAN+rVV10."}], "notes": ["In the search for the surface with 2 NMe₂ on its Ga atom and 2 F fewer, the learned potential met a form 2.43 eV below the given one, in which a ligand broke up or bonded to another atom than a metal's, and which DFT didn't calculate. That form was passed over, so the state may be metastable.", "With 2 NMe₂, the Ga atom has moved 3.9 Å from its site, and is already partly removed.", "In the search for the surface with 3 NMe₂ on its Ga atom and 3 F fewer, the learned potential met a form 1.73 eV below its own lowest, in which a ligand broke up or bonded to another atom than a metal's, and which DFT didn't calculate. That form was passed over, so the state may be metastable.", "With 3 NMe₂, the Ga atom has moved 3.8 Å from its site, and is already partly removed.", "The energies of leaving and removal are to the vacancy at the atom's own site. Adding the energy of healing gives them once its neighbours have moved."], "states": {"about": "All of these are r²SCAN+rVV10's, unless a key names another method. An atom's number is its place in the cell, and a bonded neighbour is any atom within about 1.3 times the sum of the covalent radii. A slab's gap and edges are those of the whole thin slab at its k-points, surface states and underside included, so they aren't the material's own. Where a molecule has no bound empty level, its LUMO is a state of its box. The dipole is the whole cell's, and is positive where its positive end is on top. Numbers differ from state to state. Positions are those of the reacting atom, its ligands and their bonded neighbours, or of the atoms around a vacancy, with the vacuum along +z.", "each": [{"state": "the starting surface", "formula": "Ga₄₈F₁₄₄", "bonded_neighbours_Å": {"Ga44": "F173 1.83, F96 1.84, F172 1.84, F171 1.85, F175 1.85"}, "bonds_that_tie_it_to_the_surface_Å": {"Ga44": [1.83, 1.84, 1.84, 1.85, 1.85]}, "bader_charges_e": {"Ga44": 2.23}, "gap_eV": {"r²SCAN+rVV10": 4.49, "HSE06-D3(BJ)": 6.03}, "band_edges_from_the_vacuum_eV": {"r²SCAN+rVV10": {"highest_filled": -10.25, "lowest_empty": -5.76}, "HSE06-D3(BJ)": {"highest_filled": -11.43, "lowest_empty": -5.4}}, "dipole_e_Å": 0.0, "positions_Å": "Ga44 1.17 7.77 14.68; F96 -0.48 7.32 15.37; F171 2.97 8.10 14.45; F172 1.01 9.45 15.44; F173 0.60 8.18 12.99; F175 1.55 5.98 14.48"}, {"state": "the surface with 2 NMe₂ on its Ga atom and 2 F fewer", "formula": "Ga₄₈C₄H₁₂N₂F₁₄₂", "other_starts_relaxed_by_dft_lie_higher_by_eV": [0.06, 0.91, 0.98, 0.99], "bonded_neighbours_Å": {"Ga44": "F96 1.75, F181 1.89, N200 1.92, N191 1.96"}, "bonds_that_tie_it_to_the_surface_Å": {"Ga44": [1.89]}, "ligands'_bonds_to_metal_atoms_Å": ["NMe₂: N191–Ga15 1.98, N191–Ga44 1.96", "NMe₂: N200–Ga16 2.01, N200–Ga44 1.92"], "rise_from_its_starting_place_Å": 2.48, "bader_charges_e": {"Ga44": 1.9, "N191": -1.23, "N200": -1.24, "sum over the ligands": -0.71}, "gap_eV": {"r²SCAN+rVV10": 3.74, "HSE06-D3(BJ)": 4.83}, "dipole_e_Å": 1.5}, {"state": "the surface with 3 NMe₂ on its Ga atom and 3 F fewer", "formula": "Ga₄₈C₆H₁₈N₃F₁₄₁", "other_starts_relaxed_by_dft_lie_higher_by_eV": [0.18, 0.46, 0.88, 0.96, 1.15, 1.32], "bonded_neighbours_Å": {"Ga44": "F170 1.78, N208 1.95, N199 1.98, N190 2.02"}, "bonds_that_tie_it_to_the_surface_Å": {"Ga44": "none"}, "ligands'_bonds_to_metal_atoms_Å": ["NMe₂: N190–Ga15 1.98, N190–Ga44 2.02", "NMe₂: N199–Ga44 1.98, N199–Ga45 1.99", "NMe₂: N208–Ga16 2.00, N208–Ga44 1.95"], "rise_from_its_starting_place_Å": 2.5, "bader_charges_e": {"Ga44": 1.8, "N190": -1.22, "N199": -1.23, "N208": -1.24, "sum over the ligands": -1.15}, "gap_eV": {"r²SCAN+rVV10": 3.52, "HSE06-D3(BJ)": 4.6}, "band_edges_from_the_vacuum_eV": {"r²SCAN+rVV10": {"highest_filled": -7.77, "lowest_empty": -4.25}, "HSE06-D3(BJ)": {"highest_filled": -8.47, "lowest_empty": -3.87}}, "dipole_e_Å": 1.82, "positions_Å": "Ga15 -2.64 7.77 14.97; Ga16 -2.61 4.20 15.02; Ga44 -0.86 5.74 17.18; Ga45 1.14 4.40 15.04; F170 -0.81 6.09 18.92; N190 -1.26 7.55 16.38; C191 -1.64 8.45 17.51; C192 0.06 8.01 15.84; H193 -1.71 9.48 17.16; H194 -0.89 8.40 18.29; H195 -2.60 8.14 17.93; H196 -0.04 8.98 15.37; H197 0.44 7.32 15.09; H198 0.76 8.12 16.67; N199 0.94 4.95 16.94; C200 1.14 3.84 17.93; C201 2.00 5.95 17.29; H202 0.44 3.03 17.76; H203 1.01 4.24 18.93; H204 2.15 3.45 17.82; H205 2.15 6.66 16.50; H206 1.72 6.46 18.22; H207 2.94 5.42 17.46; N208 -2.31 4.45 16.99; C209 -3.49 5.07 17.69; C210 -2.01 3.21 17.75; H211 -3.79 5.99 17.22; H212 -3.21 5.26 18.73; H213 -4.33 4.38 17.67; H214 -1.33 2.57 17.19; H215 -2.93 2.65 17.90; H216 -1.58 3.46 18.72"}, {"state": "HNMe₂", "formula": "C₂H₇N", "bonded_neighbours_Å": {"H1": "N2 1.01"}, "bader_charges_e": {"H1": 0.34, "N2": -1.03}}, {"state": "HF", "formula": "HF", "bonded_neighbours_Å": {"H1": "F2 0.92"}, "bader_charges_e": {"H1": 0.72, "F2": -0.72}}, {"state": "the surface without its Ga atom and 3 F", "formula": "Ga₄₇F₁₄₁", "other_starts_relaxed_by_dft_lie_higher_by_eV": [0.08, 0.1, 0.12, 0.19], "bonded_neighbours_Å": {"F170": "Ga40 1.77", "F172": "Ga44 1.72", "F95": "Ga15 1.73", "Ga47": "F180 1.72, F158 1.84, F173 1.89, F166 1.92, F76 1.93", "Ga44": "F172 1.72, F168 1.85, F169 1.89, F98 1.91, F171 1.92", "Ga45": "F179 1.72, F140 1.83, F127 1.86, F148 1.94, F167 1.97", "Ga31": "F174 1.86, F138 1.87, F141 1.90, F139 1.91, F137 1.92, F140 1.94"}, "gap_eV": {"r²SCAN+rVV10": 4.33, "HSE06-D3(BJ)": 5.87}, "dipole_e_Å": 0.64, "positions_Å": "Ga31 8.52 7.81 14.83; Ga44 1.09 4.17 14.93; Ga45 5.00 7.67 15.12; Ga47 1.45 11.27 14.92; F95 12.64 7.85 16.36; F170 0.66 8.26 12.97; F172 1.39 5.84 15.25"}, {"state": "Ga(NMe₂)₃", "formula": "GaC₆H₁₈N₃", "bonded_neighbours_Å": {"Ga1": "N11 1.81, N20 1.81, N2 1.81"}, "bader_charges_e": {"Ga1": 1.65, "N2": -1.27, "N11": -1.27, "N20": -1.27}, "homo_lumo_gap_eV": {"r²SCAN+rVV10": 4.3, "HSE06-D3(BJ)": 4.83}, "positions_Å": "Ga1 9.45 8.94 9.60; N2 9.19 8.81 7.81; C3 7.89 8.68 7.21; C4 10.26 8.85 6.84; H5 7.10 8.69 7.97; H6 7.79 7.74 6.64; H7 7.68 9.50 6.50; H8 10.17 9.71 6.16; H9 10.27 7.95 6.22; H10 11.23 8.92 7.34; N11 8.25 8.21 10.75; C12 8.05 8.68 12.10; C13 7.39 7.11 10.40; H14 8.70 9.53 12.31; H15 8.27 7.90 12.84; H16 7.01 9.00 12.26; H17 6.32 7.38 10.45; H18 7.53 6.25 11.08; H19 7.59 6.76 9.38; N20 10.92 9.78 10.25; C21 11.50 9.49 11.54; C22 11.63 10.82 9.53; H23 11.48 10.37 12.20; H24 12.56 9.19 11.44; H25 10.97 8.68 12.03; H26 11.65 11.75 10.10; H27 11.13 11.03 8.57; H28 12.67 10.54 9.31"}, {"state": "GaF₃", "formula": "GaF₃", "bonded_neighbours_Å": {"Ga1": "F4 1.72, F2 1.72, F3 1.72"}, "bader_charges_e": {"Ga1": 2.07, "F4": -0.69}}, {"state": "the surface without its Ga atom and 3 F, with its other metal atoms free to change sites", "formula": "Ga₄₇F₁₄₁", "other_starts_relaxed_by_dft_lie_higher_by_eV": [0.74, 0.94, 0.95, 1.15, 1.26], "bonded_neighbours_Å": {"F172": "Ga45 1.95, Ga44 1.96", "Ga45": "F95 1.85, F170 1.86, F169 1.90, F172 1.95, F97 1.98, F96 1.99", "F169": "Ga45 1.90, Ga47 1.97", "F170": "Ga45 1.86, Ga40 1.89", "F95": "Ga45 1.85, Ga15 1.92", "Ga15": "F174 1.71, F179 1.89, F99 1.90, F177 1.91, F95 1.92", "Ga31": "F139 1.72, F138 1.84, F137 1.90, F166 1.91, F127 2.01", "Ga16": "F102 1.85, F101 1.87, F100 1.89, F177 1.90, F99 1.91, F98 1.93"}, "gap_eV": {"r²SCAN+rVV10": 4.44, "HSE06-D3(BJ)": 5.98}, "dipole_e_Å": 0.3}, {"state": "(Ga(NMe₂)₃)₂", "formula": "Ga₂C₁₂H₃₆N₆", "other_starts_relaxed_by_dft_lie_higher_by_eV": [0.05], "bonded_neighbours_Å": {"Ga1": "N20 1.84, N11 1.86, N2 2.02, N48 2.02", "Ga29": "N39 1.85, N30 1.86, N48 2.02, N2 2.03"}, "bader_charges_e": {"Ga1": 1.71, "Ga29": 1.71, "N48": -1.24}}, {"state": "GaF(NMe₂)₂", "formula": "GaC₄H₁₂N₂F", "bonded_neighbours_Å": {"Ga1": "F2 1.76, N3 1.79, N12 1.79"}, "bader_charges_e": {"Ga1": 1.75, "F2": -0.75, "N12": -1.28}}]}, "run_times": ["r²SCAN+rVV10 relaxation in our DFT code, with the learned potential PET-MAD choosing the steps, 25 runs (188 to 216 atoms): 59 to 867 s each on 16 vCPUs (AMD EPYC, AMD EPYC 9755, Intel Xeon).", "r²SCAN+rVV10 single point in our DFT code, with a search for lower electronic states, 25 runs (188 to 216 atoms): 98 to 385 s each on 16 vCPUs (AMD EPYC, AMD EPYC 9755, AMD EPYC 9R45, Intel Xeon).", "search for low forms with the learned potential PET-MAD and D3(BJ), 9 runs (188 to 216 atoms): 2,524 to 7,862 s each on 16 vCPUs (AMD EPYC, Intel Xeon).", "search for low forms with the learned potential PET-MAD and D3(BJ) (192 atoms): 2,441 s on 32 vCPUs (Intel Xeon).", "rev-vdW-DF2 single point in our DFT code, with a search for lower electronic states, 5 runs (188 to 216 atoms): 71 to 397 s each on 16 vCPUs (AMD EPYC, AMD EPYC 9755, Intel Xeon).", "RPBE single point in our DFT code, with a search for lower electronic states, 5 runs (188 to 216 atoms): 50 to 191 s each on 16 vCPUs (AMD EPYC, AMD EPYC 9755, Intel Xeon Platinum 8488C).", "HSE06-D3(BJ) single point in our DFT code, with a search for lower electronic states, 2 runs (188 to 192 atoms): 20 to 21 s each on one H200.", "ωB97M-V single point in our DFT code, with a search for lower electronic states (192 atoms): 58 s on one H200.", "HSE06-D3(BJ) single point in our DFT code, with a search for lower electronic states, 3 runs (188 to 216 atoms): 21 to 36 s each on one H100.", "ωB97M-V single point in our DFT code, with a search for lower electronic states, 4 runs (188 to 216 atoms): 59 to 69 s each on one H100.", "search for a molecule's low forms with the learned potential OrbMol-v2, 6 runs (2 to 55 atoms): 16 to 737 s each on 8 vCPUs (AMD EPYC, Intel Xeon).", "r²SCAN+rVV10 relaxation of a molecule in our DFT code, with the learned potential OrbMol-v2 choosing the steps, 7 runs (2 to 56 atoms): 12 to 121 s each on 16 vCPUs (AMD EPYC, Intel Xeon).", "r²SCAN+rVV10 single point of a molecule in our DFT code, with a search for lower electronic states, 3 runs (2 to 10 atoms): 29 to 39 s each on 8 vCPUs (AMD EPYC).", "rev-vdW-DF2 single point of a molecule in our DFT code, with a search for lower electronic states, 3 runs (2 to 10 atoms): 18 to 26 s each on 8 vCPUs (AMD EPYC).", "RPBE single point of a molecule in our DFT code, with a search for lower electronic states, 3 runs (2 to 10 atoms): 9 to 13 s each on 8 vCPUs (AMD EPYC).", "HSE06-D3(BJ) single point of a molecule in our DFT code, with a search for lower electronic states, 3 runs (2 to 10 atoms): 19 to 29 s each on 8 vCPUs (AMD EPYC).", "ωB97M-V single point of a molecule in our DFT code, with a search for lower electronic states, 3 runs (2 to 10 atoms): 61 to 83 s each on 8 vCPUs (AMD EPYC).", "r²SCAN+rVV10 single point of a molecule in our DFT code, with a search for lower electronic states, 4 runs (20 to 56 atoms): 36 to 142 s each on 16 vCPUs (AMD EPYC, Intel Xeon).", "rev-vdW-DF2 single point of a molecule in our DFT code, with a search for lower electronic states, 3 runs (20 to 56 atoms): 24 to 52 s each on 16 vCPUs (AMD EPYC, Intel Xeon).", "RPBE single point of a molecule in our DFT code, with a search for lower electronic states, 3 runs (20 to 56 atoms): 15 to 60 s each on 16 vCPUs (AMD EPYC, AMD EPYC 9755).", "HSE06-D3(BJ) single point of a molecule in our DFT code, with a search for lower electronic states, 2 runs (20 to 28 atoms): 13 to 15 s each on one H200.", "ωB97M-V single point of a molecule in our DFT code, with a search for lower electronic states, 2 runs (20 to 28 atoms): 17 to 29 s each on one H200.", "HSE06-D3(BJ) single point of a molecule in our DFT code, with a search for lower electronic states (56 atoms): 196 s on 16 vCPUs (Intel Xeon).", "a run of our DFT code that needed more memory (56 atoms): 511 s on 16 vCPUs (AMD EPYC 9755).", "ωB97M-V single point of a molecule in our DFT code, with a search for lower electronic states (56 atoms): 394 s on 32 vCPUs (Intel Xeon).", "r²SCAN+rVV10 single point of the bulk crystal in our DFT code, with a search for lower electronic states (8 atoms): 5 s on 16 vCPUs (AMD EPYC).", "rev-vdW-DF2 single point of the bulk crystal in our DFT code, with a search for lower electronic states (8 atoms): 5 s on 16 vCPUs (AMD EPYC).", "RPBE single point of the bulk crystal in our DFT code, with a search for lower electronic states (8 atoms): 4 s on 16 vCPUs (AMD EPYC).", "HSE06-D3(BJ) single point of the bulk crystal in our DFT code, with a search for lower electronic states (8 atoms): 56 s on 16 vCPUs (AMD EPYC).", "ωB97M-V single point of the bulk crystal in our DFT code, with a search for lower electronic states (8 atoms): 18 s on one H200."]}